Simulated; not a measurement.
{"formula": "HfCuAu", "space_group": "P4/mmm", "property": "magnetic ground state among collinear orders", "method": {"name": "r²SCAN", "program": "dft", "known_error": "On metals with no moment on V to Ni or in an f shell in our tests, it told rightly whether a magnet has a net moment or is an antiferromagnet in 4 of 7, gave moments to 7 of 18 that have no magnetic order, and made weak magnets' moments several times too large. Its competing phases and elements may have used any of our builds. Put on one zero, their energies agreed within 0.13 meV per atom in nine of ten, but about one magnetic run in fifty ended in another state."}, "notes": ["The moments are spins alone, and a site's is that within a sphere whose radius is about 0.4 of its atom's shortest bond.", "A label such as Hf1 counts that element's sites, in the structure's order.", "The values with spin–orbit coupling rest on a further run, with no atom moved and the spins started along c. All the others leave it out.", "The polarisation is averaged over about 0.1 eV, and is negative since it favours the spin of the negative moments."], "caution": "Some of these results are doubtful; see the notes after them.", "values": {"magnetic_order": "ferrimagnetic", "kind_of_order_is_decided_in_this_method": false, "net_moment_μB_per_formula_unit": 0.01, "magnetisation_T": 0.001, "site_moments_μB": {"Hf1": -0.15, "Hf2": 0.13}, "spin_polarisation_at_fermi_level_percent": -13, "with_spin_orbit": {"sizes_of_spin_moments_μB": {"Hf": 0.13}}, "without_it_on_the_same_k_points": {"sizes_of_spin_moments_μB": {"Hf": 0.15}}, "list_of_orders": [{"order": "parallel spins on Hf1 with Hf2 opposed", "energy_meV_per_magnetic_atom": -1.0}, {"order": "parallel spins (0.1 μB on Hf)", "energy_meV_per_magnetic_atom": 0}, {"order": "no moments", "energy_meV_per_magnetic_atom": 8.5}]}, "structure": {"cell": {"a": 3.404, "c": 8.638}, "sites": [["Hf", "1a", 0, 0, 0], ["Hf", "1d", 0.5, 0.5, 0.5], ["Cu", "2g", 0, 0, 0.3375], ["Au", "2h", 0.5, 0.5, 0.1804]], "relaxed_in": "r²SCAN", "starting_structure": "a calculated one from the Open Quantum Materials Database"}, "ground_state": {"method": "r²SCAN", "program": "dft", "energy_above_hull_meV_per_atom": 66}, "notes_on_the_results": {"notes": ["By their coarse meshes of k-points, the list's energies can be several meV off.", "The magnetic order is undecided, since a rougher run with opposed spins, which are slight within the atomic spheres, ended near or below parallel spins and wasn't followed up. The values are for the lowest of the other states. Spins are parallel out to 4.81 Å, and opposed in all of the Hf1–Hf2 pairs at 4.94 Å and in none of the Hf1–Hf1 pairs at 6.81 Å. DFT often gives a metal weak moments that the real one lacks, so this one's may not be real.", "No state is clearly lower than this one, of those found from six collinear starts. The list's distances and energies, per Hf, are from rougher runs with fewer k-points, on the structure relaxed from parallel spins. With the full k-points, and relaxed only where that promised a gain, the best other state whose large spins aren't parallel lies 9.1 meV per Hf higher. One rougher run, whose opposed spins are slight within the atomic spheres, ended 0.3 meV per Hf below parallel spins, and isn't counted among the other states. So parallel spins may lead by less or not at all."]}}